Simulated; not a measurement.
{"formula": "YScZn", "space_group": "P4/nmm", "property": "relaxed structure and formation energy", "method": {"name": "r²SCAN", "program": "dft", "known_error": "On alloys and other crystals with few anions or none in our tests, it missed measured formation enthalpies by 0.05 eV per atom and volumes by 1.5% on average. Its competing phases and elements may have used any of our builds. Put on one zero, their energies agreed within 0.13 meV per atom in nine of ten, but about one magnetic run in fifty ended in another state."}, "notes": ["A learned potential took the relaxation's first steps, and DFT finished it. No distortion of lower symmetry was looked for, except any that an order of spins or orbitals brings, so the crystal may be unstable against one.", "The hull is built from a list of measured and predicted phases of these elements, in the same method. Most of those were relaxed by a learned potential and then loosely by DFT, which in a few left the potential's cell as it was.", "In our tests the cohesive energies of 22 transition metals missed by 0.4 eV per atom on average, and a compound carries its elements' errors in proportion.", "The states at the Fermi level are averaged over about 0.1 eV.", "The formation energy is relative to hcp Y (ferromagnetic in r²SCAN, unlike the real metal; the moments lower that metal by about 40 meV per Y atom), hcp Sc (ferromagnetic in r²SCAN, unlike the real metal; the moments lower that metal by about 40 meV per Sc atom) and hcp Zn."], "caution": "Some of these results are doubtful; see the notes after them.", "values": {"formation_energy_eV_per_atom": -0.245, "energy_above_hull_meV_per_atom": 40, "cohesive_energy_eV_per_atom": 3.45, "band_gap_eV": 0.0, "states_at_fermi_level_per_eV_per_atom": 0.5, "unenhanced_sommerfeld_coefficient_mJ_per_K2_per_mol_of_atoms": 1.18, "density_g_per_cm3": 4.61, "volume_Å3_per_atom": 23.92, "magnetic_order": "none", "dimensions_of_bonding": 3, "is_polar": false, "nearest_neighbours_Å": {"Sc–Zn": 2.77, "Y–Zn": 2.81}, "neighbours": {"Y": "5 Zn (1 at 2.81 and 4 at 3.35 Å) and 4 Sc at 3.41 Å", "Sc": "4 Zn at 2.77 Å, 4 Sc at 3.21 Å and 4 Y at 3.41 Å [distorted cuboctahedron]", "Zn": "4 Sc at 2.77 Å and 5 Y (1 at 2.81 and 4 at 3.35 Å)"}, "shortest_distances_of_other_pairs_Å": {"Y–Y": 3.71}, "lowest_mixture_of_other_formulas": [{"formula": "Sc2Zn", "space_group": "Pnma", "share_of_atoms": 0.5, "formation_energy_eV_per_atom": -0.295, "structure_is_from": "OQMD"}, {"formula": "Y2Zn", "space_group": "Pnma", "share_of_atoms": 0.5, "formation_energy_eV_per_atom": -0.273, "structure_is_from": "OQMD"}], "energy_above_that_mixture_meV_per_atom": 40}, "structure": {"origin_choice": 2, "cell": {"a": 4.545, "c": 6.949}, "sites": [["Y", "2c", 0.25, 0.25, 0.3667], ["Sc", "2a", 0.75, 0.25, 0], ["Zn", "2c", 0.25, 0.25, 0.771]], "relaxed_in": "r²SCAN", "before_relaxation": {"source": "a calculated one from the Alexandria database", "space_group": "P4/nmm", "origin_choice": 2, "cell": {"a": 4.519, "c": 7.088}, "sites": [["Y", "2c", 0.25, 0.25, 0.3635], ["Sc", "2a", 0.75, 0.25, 0], ["Zn", "2c", 0.25, 0.25, 0.7651]]}}, "notes_on_the_results": {"notes": ["Another structure of this formula, one from OQMD in space group Pnma, lies 36 meV per atom below the crystal. That structure has a formation energy of −0.280 eV per atom and 23.0 Å³ per atom, and is listed with 12 atoms in its primitive cell. On its own mesh of k-points, that structure's gap is zero in r²SCAN.", "No lower state came from starting with parallel or opposed spins."]}, "run_times": {"relaxation_and_ground_state": ["The learned potential PET-MAD, first guess at the structure, which DFT may not use (6 atoms): 13 s on 4 vCPUs (Intel Xeon).", "r²SCAN single point, 10 runs: from 8 s (6 atoms, 294 k-points, light settings) to 50 s (12 atoms, 144 k-points, spin-polarised, light settings) on 4 vCPUs (Intel Xeon), summing to 3.9 min.", "r²SCAN single point, 2 runs (12 atoms, spin-polarised, light settings): 7 s (147 k-points) and 15 s (144 k-points) on 16 vCPUs (AMD EPYC).", "r²SCAN relaxation (6 atoms, 256 k-points, 5 steps): 20 s on 4 vCPUs (Intel Xeon).", "r²SCAN relaxation (6 atoms, 640 k-points, 6 steps): 15 s on 16 vCPUs (Intel Xeon).", "r²SCAN single point with band energies (6 atoms, 294 k-points, bands at 157 k-points): 15 s on 4 vCPUs (Intel Xeon).", "Together these used 29 vCPU-minutes."]}}